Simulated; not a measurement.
{"formula": "PuCoAl", "space_group": "Amm2", "property": "plasma frequency and Fermi velocity", "method": {"name": "r²SCAN", "program": "The DFT code and BoltzTraP2 26.3.1", "known_error": "In our tests on 28 metals, its plasma frequencies missed the measured ones by 13% in the median and were mostly too high, most of all in the magnets Fe and FeSn, at 1.7 and 2.6 times the measured."}, "notes": ["BoltzTraP2 interpolated the bands from 788 irreducible k-points. The sums over the Fermi surface are at 300 K, without spin–orbit coupling. The plasma frequency is Drude's, unscreened. All electrons are taken to have one mean free path λ, which isn't calculated. Correlations that make electrons heavier are left out.", "In reality an actinide's 5f bands are much changed by spin–orbit coupling and by correlation, which are left out, so these figures are only a rough guide wherever those bands reach the Fermi level.", "These are the figures of the magnetic order that is given, and can change much with that order.", "The remaining notes are on the crystal's structure and ground state.", "r²SCAN puts the magnetic metals Cr, Fe and Co too low in energy beside many of their compounds, so one that has been made can seem unstable, most of all where that element is among its competing phases.", "A partly filled 5f shell has several states in r²SCAN, and a calculation can end in one that is up to 0.1 eV per atom above the lowest, with another gap and another ranking of the magnetic orders. In our tests, r²SCAN's volumes for metals with moments on plutonium ran from 6% too small to 10% too large. An order of the 5f electrons can distort a crystal far more here than it really does: in our tests it strained a cubic one by 3.5%.", "The ground state's moments on plutonium are the spins alone, without the orbital moments that spin–orbit coupling brings. The real moments on plutonium, and their order, may be quite different, and in many such metals they vanish.", "DFT can miss strong correlation in the 5f bands of plutonium, so the real states at the Fermi level may be quite different.", "r²SCAN can give a metal moments that are too large, or that the real one lacks, and can choose the wrong order."], "caution": "The crystal's structure or ground state is in some doubt; see the notes after the results.", "values": {"plasma_frequency_eV": 1.3, "rms_fermi_velocity_1e5_m_per_s": 1.41, "resistivity_times_mean_free_path_1e-16_ohm_m2": 44.8, "lowest_plasma_frequency_eV": 1.13, "highest_plasma_frequency_eV": 1.58, "resistivity_times_mean_free_path_along_best_axis_1e-16_ohm_m2": 30.3, "resistivity_times_mean_free_path_along_worst_axis_1e-16_ohm_m2": 59.2}, "structure": {"cell": {"a": 3.98, "b": 11.695, "c": 6.759}, "sites": [["Pu", "2a", 0, 0, 0], ["Pu", "4d", 0, 0.2067, 0.3452], ["Co", "2a", 0, 0, 0.5636], ["Co", "4e", 0.5, 0.1564, 0.0666], ["Al", "2b", 0.5, 0, 0.3393], ["Al", "4e", 0.5, 0.1167, 0.6823]], "relaxed_in": "r²SCAN", "starting_structure": "a calculated one from the Materials Project"}, "ground_state": {"method": "r²SCAN", "program": "dft", "energy_above_hull_meV_per_atom": 94, "magnetic_order": "antiferromagnetic"}, "notes_on_the_results": {"notes": ["The plasma frequency is 1.58 eV along a, 1.14 along b and 1.13 along c, with a root mean square of 1.30. On their own k-mesh, these sums have 0.57 states per eV and atom at the Fermi level.", "The resistivity times λ is 30.3 × 10⁻¹⁶ Ω m² along a, 58.6 along b and 59.2 along c, with a harmonic mean of 44.8.", "The remaining notes are on the crystal's structure and ground state.", "The crystal's relaxation began in space group P-62m with 9 atoms in the primitive cell, and didn't keep that symmetry.", "Another structure of this formula, one built by analogy with a form of CeCoAl, in space group C2/m, lies 9 meV per atom below the crystal.", "Against the structure on which the magnetic orders were first compared, the lowest one's relaxation strains the crystal by up to 2.4% and shifts atoms by up to 0.12 Å."]}, "run_times": {"this_property": ["r²SCAN single point with band energies, 9 runs (18 atoms, 416 k-points, spin-polarised): from 5.6 min (bands at 54 k-points) to 9.5 min (bands at 312 k-points) on 16 vCPUs (AMD EPYC), summing to 68 min.", "BoltzTraP2, band interpolation and Boltzmann transport, 4 runs (18 atoms, 32 bands): from 6 s (54 irreducible k-points) to 10 s (788 irreducible k-points) on 4 vCPUs (Intel Xeon), summing to 28 s.", "Together these used 18 vCPU-hours."]}}